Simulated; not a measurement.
{"formula": "MgHfN2", "space_group": "R-3m", "property": "electric field gradients and quadrupole couplings", "method": {"name": "r²SCAN", "program": "dft", "known_error": "In our tests on 74 crystals, 83 quadrupole couplings of various elements lay typically 10% from the measured ones, and within 25% four times in five, though small ones can be far off."}, "notes": ["The gradients are for atoms at rest. Vzz is the tensor's principal value of largest size. A coupling is the size of eQVzz/h, for the isotope's tabulated quadrupole moment Q (Stone, IAEA, INDC(NDS)-0833, 2021).", "Spin–orbit coupling is left out, which can move the gradients at and beside Hf. In our tests it moved some heavy elements' by next to nothing, and Bi's in Bi₂Se₃ by over half.", "The remaining notes are on the crystal's structure and ground state.", "The gap in r²SCAN is typically 20 to 30% too narrow, by our tests."], "values": {"sites": {"Mg": {"Vzz_1e21_V_per_m2": -0.03, "asymmetry": 0.0, "isotope": "25Mg", "quadrupole_coupling_size_MHz": 0.145, "highest_NQR_line_MHz": 0.044}, "Hf": {"Vzz_1e21_V_per_m2": 5.2, "asymmetry": 0.0, "isotope": "177Hf", "quadrupole_coupling_size_MHz": 424, "highest_NQR_line_MHz": 90.9}, "N": {"Vzz_1e21_V_per_m2": 0.1, "asymmetry": 0.0, "Vzz_axis": "along c", "isotope": "14N", "quadrupole_coupling_size_MHz": 0.049, "highest_NQR_line_MHz": 0.037}}}, "structure": {"cell": {"a": 3.182, "c": 15.351}, "sites": [["Mg", "3a", 0, 0, 0], ["Hf", "3b", 0, 0, 0.5], ["N", "6c", 0, 0, 0.2456]], "relaxed_in": "r²SCAN", "starting_structure": "a calculated one from the Alexandria database"}, "ground_state": {"method": "r²SCAN", "program": "dft", "energy_above_hull_meV_per_atom": 13, "magnetic_order": "none"}, "notes_on_the_results": {"notes": ["By Löwdin's projections, N's p orbital along the axis of Vzz holds 1.53 electrons, and the two across it 1.52 each on average. These counts move charge from anions to cations, so they compare only between sites with like neighbours, and to about 0.03 electron. In our tests an imbalance of under 0.2 electron followed the gradient poorly.", "The remaining notes are on the crystal's structure and ground state.", "The crystal lies 13 meV per atom above another structure of this formula, one built by analogy with a form of MgZrN₂, in space group I4_1/amd."]}, "run_times": {"this_property": ["r²SCAN single point with electric field gradients (4 atoms, 864 k-points): 3 s on 4 vCPUs (AMD EPYC).", "r²SCAN single point (4 atoms, 864 k-points): 4 s on 4 vCPUs (AMD EPYC).", "Together these used 28 vCPU-seconds."]}}